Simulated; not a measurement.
{"formula": "BaMg9Al2", "space_group": "I4_1/amd", "property": "orbital make-up of the electronic states", "method": {"name": "r²SCAN, with Löwdin's projections of the states", "program": "our DFT code", "known_error": "In our tests on 61 crystals, our DFT code and VASP agreed within 0.05 eV on a centre and 1 point on a share nine times in ten, but another choice of orbitals often changes a share by 10 to 60% of itself, and typically moves a centre by 0.1 eV, or by 0.3 for an early metal's d and 0.7 for a metal's p."}, "notes": ["Our DFT code projects the states on free atoms' orbitals, made orthogonal by Löwdin's method, and our own script averages over energy, so counts and shares are approximate.", "A shell's centre is the mean energy of the middle 80% of its filled states, over all its element's atoms, and its marks are the means around their 10% and 90% points. Its count includes its share of the bonds, so a formally empty shell has one too.", "Energies are from the Fermi level, and states are counted down to −17 eV. A shell may have gaps between its marks, so its centre is a mean and needn't be a level. Weight in a distant band can pull a mark far out, and the centre too.", "Densities of states are of both spins, and are converged to about 5%, except beside narrow peaks and in dips. Those at the Fermi level are averaged over about 0.1 eV, so beside a steep edge they take in its tail.", "The empty d shell of Ba is projected on for the shares, and not for the counts.", "The d shell of Ba is wide enough to take in part of the neighbours' states, so its weight at the Fermi level can be too high.", "These states are calculated without spin–orbit coupling, which would split Ba 5p."], "caution": "Some of these results are doubtful; see the notes after them.", "values": {"filled_shells": {"Ba 5p": {"electrons_per_atom": 6.0, "centre_eV": -14.14, "lower_mark_eV": -14.2, "upper_mark_eV": -14.1}, "Al 3p": {"electrons_per_atom": 3.8, "centre_eV": -2.46, "lower_mark_eV": -4.8, "upper_mark_eV": -0.9}}, "states_at_the_fermi_level_per_eV_per_atom": 0.46, "mean_states_per_eV_per_atom_in_ranges_from_the_fermi_level": {"−1.5 to 0 eV": 0.39, "−0.3 to 0 eV": 0.34, "0 to 0.3 eV": 0.48, "0 to 1.5 eV": 0.5}, "shares_at_the_fermi_level_percent": {"Ba 5d": 20, "Al 3p": 12, "the rest": 68}, "states_at_the_fermi_level_per_eV_per_atom_of_its_element": {"Ba 5d": 1.09, "Al 3p": 0.33}}, "structure": {"origin_choice": 2, "cell": {"a": 12.144, "c": 7.91}, "sites": [["Ba", "4a", 0, 0.75, 0.125], ["Mg", "4b", 0, 0.25, 0.375], ["Mg", "32i", 0.1239, 0.0485, 0.1873], ["Al", "8d", 0, 0, 0.5]], "relaxed_in": "r²SCAN", "starting_structure": "a calculated one from the Alexandria database"}, "ground_state": {"method": "r²SCAN", "program": "our DFT code", "energy_above_hull_meV_per_atom": 4, "magnetic_order": "none"}, "notes_on_the_results": {"notes": ["Within 1.5 eV of the Fermi level the density of states, per eV and atom and averaged over about 0.1 eV, is highest (0.60) at +1.05 eV. Within 1.5 eV of the Fermi level it is lowest (0.28) at −0.30 eV.", "The rest of the states lies in shells that aren't named, such as most elements' outer s, or in no orbital, as between the atoms. At the Fermi level it is so large that the named shells are a poor description. Most metals' empty p shells aren't projected on, so their neighbours' counts and shares take in part of that weight."]}, "run_times": {"this_property": ["Our DFT code, r²SCAN single point with density of states, 2 runs (24 atoms, 6×6×6 k-mesh, 10×10×10 k-mesh for the density of states): 56 to 57 s each on 16 vCPUs (AMD EPYC).", "Of these, the runs added for the analysis of the shells (methods run: r²SCAN) used 15 vCPU-minutes.", "Of these, the runs added for the analysis of the Fermi level (methods run: r²SCAN) used 15 vCPU-minutes.", "A calculation may also rest on runs that weren't added for it."]}}